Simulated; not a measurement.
{"formula": "In2S3", "space_group": "R-3c", "property": "self-trapping of a carrier as a small polaron", "of": {"carrier": "electron"}, "method": {"name": "r²SCAN supercell at one k-point, searched from several distortions in PBEsol, with the carrier's self-interaction avoided by taking its energy from an orbital of the distorted, neutral cell and its forces from a run with a twentieth of it", "program": "VASP 6.6.1, with our DFT code for the permittivities", "known_error": "In 34 cases in oxides and halides, of which only three were free holes, it agreed with measurement on whether a carrier traps itself."}, "notes": ["A starting distortion around a single atom was calculated for In, and for no other element.", "The remaining notes are on the crystal's structure and ground state.", "The measured crystal that matches it was made under high pressure, and may be only metastable at normal pressure.", "A real form can lie above another if it is made at high pressure or temperature. DFT can also misrank two forms, as r²SCAN puts rutile above anatase, and hcp Co above bcc."], "structure": {"cell": {"a": 6.6, "c": 17.729}, "sites": [["In", "12c", 0, 0, 0.1456], ["S", "18e", 0.2996, 0, 0.25]], "relaxed_in": "r²SCAN", "starting_structure": "a measured one from the Crystallography Open Database"}, "values": {"trapping_energy_eV": 0.0}, "ground_state": {"method": "r²SCAN", "program": "our DFT code", "energy_above_hull_meV_per_atom": 21, "magnetic_order": "none"}, "notes_on_the_results": {"notes": ["The supercell has 50 atoms, and its images lie 9.6 Å apart. In that cell, at one mean-value k-point, away from Γ, VASP relaxed two starting distortions with PBEsol, in which none bound the electron, and then the likeliest of them with r²SCAN. In r²SCAN, at that k-point, the undistorted cell's lowest empty orbital is 52% on In and 48% on S, counting only what lies within spheres about the atoms, which would miss much of it if it is s-like.", "No self-trapped electron was found. From the likeliest starting structure it spread too far to count as localised in both functionals, even when the forces that it exerts on the atoms were artificially increased. So the trapping energy is given as 0. A large polaron, wider than the cell, isn't ruled out.", "The remaining notes are on the crystal's structure and ground state.", "The crystal lies 21 meV per atom above another structure of this formula, a measured one (COD 4000813) in space group I4_1/amd.", "At its size, the gap in r²SCAN is typically 20 to 40% too narrow, by our tests, and can be under half the real one."]}, "run_times": {"this_property": ["Our DFT code, r²SCAN single point (10 atoms, 50 k-points): 3 s on 4 vCPUs (AMD EPYC 9R45).", "Our DFT code, r²SCAN DFPT Γ-point phonons, permittivity and Born charges with their ground state (10 atoms, 100 k-points, 8×8×8 k-mesh for the density and further k-points of its own for the field's response): 2.5 min on 4 vCPUs (Intel Xeon 6975P-C).", "pydefect, finite-size charge corrections, 2 runs: 2 s each on 4 vCPUs (AMD EPYC)."]}}